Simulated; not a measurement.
{"formula": "LiPd", "space_group": "P-6m2", "property": "optical response and colour of a metal", "method": {"name": "r²SCAN", "program": "dft", "known_error": "In our tests on 21 metals, its reflectance near 633 nm missed the measured one by 4 percentage points in the median, but by 19 to 28 in copper, TiN and AuAl₂, and in an earlier test by 38 in VN."}, "notes": ["The spectrum is that of independent particles, without local fields or spin–orbit coupling. The free electrons' damping isn't calculated, but taken as 0.1 eV. The transitions between bands are smeared by 0.1 eV, and their lifetimes, which would smooth peaks and dips, are left out.", "The lowest plasmon is taken as the first energy at which ε₁ rises through zero with an ε₂ under 2, or under 5 if that zero is sharp. The strongest peak of energy loss can lie far higher."], "values": {"unscreened_plasma_energy_of_free_electrons_eV": 6.31, "least_unscreened_plasma_energy_over_polarisations_eV": 3.51, "polarisation_of_plasmon_and_onset": "across c", "lowest_plasmon_eV": 7.57, "interband_onset_eV": null, "reflectance_percent": {"450 nm": 54, "550 nm": 58, "633 nm": 59, "650 nm": 60}, "permittivity_at_633_nm": {"ε1": -4.0, "ε2": 7.1}, "interband_ε2": {"0.5 eV": 19, "0.75 eV": 16, "1 eV": 15, "1.25 eV": 12, "1.5 eV": 10, "2 eV": 6.6, "3 eV": 9.4, "5 eV": 4.6}, "plasmonic_quality_−ε1/ε2_at_633_nm": 0.57, "colour_CIELAB": {"L*": 81, "a*": -1, "b*": 4, "C*": 4}, "sunlight_absorbed_by_an_opaque_piece_percent": 37, "daylight_through_a_10_nm_film_percent": 34, "width_of_hyperbolic_range_eV": 1.39, "absorption_of_a_small_sphere_in_water_um2_per_um3": {"400 to 700 nm": 22, "700 to 1350 nm": 4.0}, "mean_interband_ε2_from_800_to_2500_nm": 14}, "structure": {"cell": {"a": 2.772, "c": 4.123}, "sites": [["Li", "1a", 0, 0, 0], ["Pd", "1d", "1/3", "2/3", 0.5]], "relaxed_in": "r²SCAN", "starting_structure": "a measured one from the Crystallography Open Database"}, "ground_state": {"method": "r²SCAN", "program": "dft", "energy_above_hull_meV_per_atom": 0, "magnetic_order": "none"}, "notes_on_the_results": {"notes": ["A reflectance is a flat surface's at normal incidence, and the colour is that of its mirror reflection in daylight. They and ε are means over polarisations. The film is free-standing, and the sunlight is AM1.5G. The sphere is far smaller than the wavelength, and a value for a range is a mean over photon energy.", "The crystal is so anisotropic that the film is calculated from the whole tensor of ε, and not from its mean. The film's value is the daylight that passes through flat grains which are much wider than the wavelength, averaged over all their orientations, for unpolarised light that falls face on. A single crystal 10 nm thick would pass 28 to 40%, depending on its orientation. A film whose grains are far smaller than its thickness would pass 35%, by Bruggeman's effective medium. We haven't tested either model of the grains against a measured film, and grains of a size between them can give a value outside both.", "The free electrons' plasma energy is 6.31 eV (7.3 across c and 3.5 along c). The plasmon is given for light polarised across c, where the crystal conducts best. With the transitions between bands, the lowest plasmon lies at 7.57 eV, where that polarisation's ε₁ rises through zero and ε₂, with the free electrons' part, is 1.2. By axis, the lowest plasmons are: 7.57 eV across c and 0.90 eV along c.", "Up to 8 eV, the mean ε₂ of the transitions between bands has local peaks of 19 at 0.6 eV and 11 at 2.6 eV. For light polarised across c, the ε₂ of the transitions between bands is already over 1 at 0.3 eV, the lowest energy that is looked at, so no onset is given. A clear window, in which it stays under 1 just above the plasmon, is looked for only where the plasmon lies under 5 eV.", "At 633 nm, by axis, ε is −12 + 8.9i across c and 12 + 3.5i along c. Depending on the polarisation, it reflects 73% across c and 31% along c, a contrast of 42 points.", "Between 0.5 and 5 eV, a small sphere of it in water absorbs with its most prominent peak at 0.83 eV, where its cross-section for each volume is 11 μm² per μm³ and ε is −3.1 + 2.6i for the polarisation that absorbs most. By 5 eV that cross-section has risen further, to 113. The sphere's plasmon needs ε₁ near −3.5 and a small ε₂.", "From 0.96 eV to 2.35 eV the crystal is hyperbolic: ε₁ is negative for one polarisation and positive for another, and in both larger in size than ε₂. The loss matters least at 1.68 eV, where ε is −18 + 11i across c and 7.9 + 4.6i along c. Its lower end is set by the positive ε₁, and just beyond it ε is 2.2 + 2.5i along c. Its upper end is set by the negative ε₁, and just beyond it ε is −7.6 + 7.6i across c."]}, "run_times": {"this_property": ["r²SCAN single point with independent-particle optics (2 atoms, 2,816 k-points, 15 empty bands): 5.3 min on 4 vCPUs (AMD EPYC)."]}}